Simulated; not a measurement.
{"formula": "Cs2TlSbBr6", "space_group": "P2_1/c", "property": "orbital make-up of the electronic states", "method": {"name": "r²SCAN+rVV10, with Löwdin's projections of the states", "program": "our DFT code", "known_error": "In our tests on 61 crystals, our DFT code and VASP agreed within 0.05 eV on a centre and 1 point on a share nine times in ten, but another choice of orbitals often changes a share by 10 to 60% of itself, and typically moves a centre by 0.1 eV, or by 0.3 for an early metal's d and 0.7 for a metal's p."}, "notes": ["Our DFT code projects the states on free atoms' orbitals, made orthogonal by Löwdin's method, and our own script averages over energy, so counts and shares are approximate.", "A shell's centre is the mean energy of the middle 80% of its filled states, over all its element's atoms, and its marks are the means around their 10% and 90% points. Its count includes its share of the bonds, so a formally empty shell has one too.", "Energies are from the valence-band top, and states are counted down to −17 eV. A shell may have gaps between its marks, so its centre is a mean and needn't be a level. Weight in a distant band can pull a mark far out, and the centre too.", "The shares of the highest filled and the lowest empty state are means over any states that are degenerate with them. Those within 0.3 eV can differ, since a flatter band nearby can outweigh that state.", "The rest of the states lies in shells that aren't named, such as most elements' outer s, or in no orbital, as between the atoms. Most metals' empty p shells aren't projected on, so their neighbours' counts and shares take in part of that weight.", "The empty d shell of Cs isn't projected on, so the other atoms' shares take in part of that weight.", "These states are calculated without spin–orbit coupling, which would split Br 4p, Cs 5p, Sb 5p and Tl 6p.", "The remaining notes are on the crystal's structure and ground state.", "Without spin–orbit coupling, the gap in r²SCAN+rVV10 of a halide of Tl or Pb is typically about 10% too narrow.", "With spin–orbit coupling a gap in r²SCAN+rVV10 is usually too narrow, so it needn't be nearer the real one than the gap without."], "values": {"filled_shells": {"Cs 5p": {"electrons_per_atom": 6.0, "centre_eV": -8.21, "lower_mark_eV": -8.3, "upper_mark_eV": -8.2}, "Tl 6s": {"electrons_per_atom": 1.9, "centre_eV": -4.56, "lower_mark_eV": -6.0, "upper_mark_eV": -1.3}, "Tl 6p": {"electrons_per_atom": 0.9, "centre_eV": null, "lower_mark_eV": null, "upper_mark_eV": -1.9}, "Sb 5s": {"electrons_per_atom": 2.0, "centre_eV": -8.41, "lower_mark_eV": -12.2, "upper_mark_eV": -1.1}, "Sb 5p": {"electrons_per_atom": 2.1, "centre_eV": null, "lower_mark_eV": null, "upper_mark_eV": -3.6}, "Br 4p": {"electrons_per_atom": 5.5, "centre_eV": -2.74, "lower_mark_eV": -4.6, "upper_mark_eV": -1.9}}, "shares_within_0.3_eV_of_the_valence_band_top_percent": {"Br 4p": 61, "Tl 6s": 19, "Sb 5s": 14, "Tl 6p": 2, "Sb 5p": 2, "the rest": 1}, "shares_within_0.3_eV_of_the_conduction_band_bottom_percent": {"Sb 5p": 46, "Tl 6p": 28, "Br 4p": 14, "the rest": 11}, "shares_of_the_highest_filled_state_percent": {"Br 4p": 64, "Tl 6s": 21, "Sb 5s": 15, "the rest": 1}, "shares_of_the_lowest_empty_state_percent": {"Sb 5p": 46, "Tl 6p": 33, "Br 4p": 11, "the rest": 10}}, "structure": {"cell": {"a": 7.82, "b": 8.517, "c": 14.138, "beta": 123.98}, "sites": [["Cs", "4e", 0.2823, 0.0735, 0.7528], ["Tl", "2a", 0, 0, 0], ["Sb", "2d", 0.5, 0, 0.5], ["Br", "4e", 0.2008, 0.0056, 0.2646], ["Br", "4e", 0.234, 0.6765, 0.0328], ["Br", "4e", 0.3557, 0.2167, 0.0319]], "relaxed_in": "r²SCAN+rVV10", "starting_structure": "a calculated one from the Alexandria database"}, "ground_state": {"method": "r²SCAN+rVV10", "program": "our DFT code", "energy_above_hull_meV_per_atom": 25, "magnetic_order": "none"}, "notes_on_the_results": {"notes": ["Part of Tl 6p lies far down, among the s bands, which pull its lower mark down to −15.1 eV, and can pull its centre too, which comes out at −5.76 eV, so neither is given as a value.", "Part of Sb 5p lies far down, among the s bands, which pull its lower mark down to −13.6 eV, and can pull its centre too, which comes out at −5.30 eV, so neither is given as a value.", "The highest energy at which Cs 5p holds most of the states is −8.10 eV, and the next band begins 1.95 eV above that."]}, "run_times": {"this_property": ["Our DFT code, r²SCAN+rVV10 single point with density of states (20 atoms, 36 k-points, 245-point k-mesh for the density of states): 90 s on 16 vCPUs (Intel Xeon)."]}}